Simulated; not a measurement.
{"formula": "NiRhZnAl", "space_group": "F-43m", "property": "plasma frequency and Fermi velocity", "method": {"name": "r²SCAN", "program": "The DFT code and BoltzTraP2 26.3.1", "known_error": "In our tests on 28 metals, its plasma frequencies missed the measured ones by 13% in the median and were mostly too high, most of all in the magnets Fe and FeSn, at 1.7 and 2.6 times the measured."}, "notes": ["BoltzTraP2 interpolated the bands from 145 irreducible k-points. The sums over the Fermi surface are at 300 K, without spin–orbit coupling. The plasma frequency is Drude's, unscreened. All electrons are taken to have one mean free path λ, which isn't calculated. Correlations that make electrons heavier are left out."], "values": {"plasma_frequency_eV": 5.66, "rms_fermi_velocity_1e5_m_per_s": 5.9, "resistivity_times_mean_free_path_1e-16_ohm_m2": 11.4}, "structure": {"cell": {"a": 5.851}, "sites": [["Ni", "4a", 0, 0, 0], ["Rh", "4b", 0.5, 0.5, 0.5], ["Zn", "4c", 0.25, 0.25, 0.25], ["Al", "4d", 0.75, 0.75, 0.75]], "relaxed_in": "r²SCAN", "starting_structure": "a calculated one from the Open Quantum Materials Database"}, "ground_state": {"method": "r²SCAN", "program": "dft", "energy_above_hull_meV_per_atom": 66, "magnetic_order": "none"}, "notes_on_the_results": {"notes": ["On their own k-mesh, these sums have 0.44 states per eV and atom at the Fermi level."]}, "run_times": {"this_property": ["r²SCAN single point with band energies, 3 runs (4 atoms, 1,024 k-points): from 6 s (bands at 56 k-points) to 15 s (bands at 320 k-points) on 4 vCPUs (AMD EPYC), summing to 30 s.", "BoltzTraP2, band interpolation and Boltzmann transport, 2 runs (4 atoms, 3 bands): 8 s (56 irreducible k-points) and 8 s (145 irreducible k-points) on 4 vCPUs (AMD EPYC).", "Together these used 3.1 vCPU-minutes."]}}